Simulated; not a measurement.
{"formula": "BiVO4", "space_group": "Pnna", "property": "band gap under pressure", "method": {"name": "r²SCAN, from cells of slightly less and more volume with the shape and atoms relaxed, at 0 K", "program": "dft", "known_error": "In our tests of r²SCAN on nine mostly stiff crystals without moments, the gap's dE/d ln V was on average 1.0 eV from the measured one and its dE/dP 7 meV per GPa, though a soft crystal's error per GPa can be many times that."}, "notes": ["The slopes leave out spin–orbit coupling, which can change them."], "caution": "Some of these results are doubtful; see the notes after them.", "values": {"gap_slope_with_pressure_meV_per_GPa": -34.2, "gap_slope_with_log_volume_eV": 2.39, "least_direct_gap_slope_with_log_volume_eV": 2.65, "hydrostatic_bulk_modulus_GPa": 69.9}, "measured": ["Measured on BiVO4 (C2/c): bulk modulus 150 GPa."], "structure": {"cell": {"a": 5.753, "b": 11.062, "c": 4.89}, "sites": [["Bi", "4c", 0.25, 0, 0.2215], ["V", "4d", 0.6735, 0.25, 0.25], ["O", "8e", 0.085, 0.1022, 0.9019], ["O", "8e", 0.1484, 0.6969, -0.0092]], "relaxed_in": "r²SCAN", "starting_structure": "a guess, made by putting other elements into a known structure and scaling its cell"}, "ground_state": {"method": "r²SCAN", "program": "dft", "energy_above_hull_meV_per_atom": 61, "band_gap_eV": 2.48, "band_gap_with_spin_orbit_eV": 2.41, "magnetic_order": "none"}, "notes_on_the_results": {"notes": ["With 2% less and more volume (steps of 0.02 in ln V), and the shape and atoms relaxed, the pressure changes by +1.51 and −1.29 GPa, which is a bulk modulus of 69.9 GPa. Each 1% of volume changes a by 0.52%, b by 0.08% and c by 0.41%.", "The r²SCAN gap changes by −47 meV when squeezed and by +49 meV when stretched, so dE/d ln V is 2.39 eV and dE/dP is −34.2 meV per GPa.", "The least direct gap changes by −52 meV when squeezed and by +54 meV when stretched, so its dE/d ln V is 2.65 eV and its dE/dP is −37.9 meV per GPa.", "In this method a strain lowers the structure's energy, so it is mechanically unstable, and these results are for it with its symmetry kept.", "The remaining notes are on the crystal's structure and ground state.", "The crystal lies 61 meV per atom above another structure of this formula, one from the Materials Project in space group I4_1/a.", "Without spin–orbit coupling, a wide gap in r²SCAN of an oxide of Bi is typically within about 10% of the measured edge of absorption."]}, "run_times": {"this_property": ["r²SCAN relaxation in a fixed cell, 6 runs (24 atoms, 120 k-points): from 18 s (2 steps) to 43 s (6 steps) on 16 vCPUs (Intel Xeon), summing to 2.7 min.", "r²SCAN single point with band energies, 3 runs (24 atoms, 36 k-points): from 6 s (bands at 27 k-points) to 20 s (bands at 44 k-points) on 16 vCPUs (Intel Xeon), summing to 36 s.", "Together these used 53 vCPU-minutes."]}}